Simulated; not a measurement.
{"film": "amorphous In–Ga oxide (In:Ga = 1:2)", "defect": "one H in an oxygen vacancy", "method": "Plane-wave PAW DFT in VASP 6.6.1, with the potentials In_d, Ga_d_GW, Zn, O and H, at 450 eV, in a periodic amorphous cell of about 72 metal atoms, made self-consistent at the one k-point (¼, ¼, ¼). Each run begins with a rough one in PBEsol, which in a charged cell gives a BRMIX warning, as it starts from neutral atoms. Every run is a single point at a structure that r²SCAN relaxed in our DFT code, in a cell that a learned potential had quenched. A defect's structure is a minimum from a search about one site. It needn't be the lowest there, nor its charge the stable one. The cell has one defect for about 100 O, and a uniform background cancels any charge. Its O are matched to the perfect film's by the least movement, which also names any vacant site, and a distance from the defect is from the nearest of that site and its H. r²SCAN and LAK are meta-GGAs, and HSE06 is a screened hybrid. A quadrupole coupling, as NMR sees it, is C_Q = eQV_zz/h, where V_zz is the largest principal value in size of the electric field gradient at the nucleus, with the atoms at rest and no spin. η is that tensor's asymmetry, from 0 to 1, and near 1 the sign of C_Q means little. Q is 2.85783 for ²H, −25.58 for ¹⁷O, 772 for ¹¹⁵In, 107 for ⁷¹Ga and 122 for ⁶⁷Zn, in mb (Pyykkö, Mol. Phys. 116, 1328, 2018), the last good to 8%. The cores are frozen, so their polarisation is left out. The atoms described are any H, any hydroxyl's O, the nearest metal to any H on metal and, where electrons are trapped, the nearby metal or pair of metals whose spheres gain most s electrons in r²SCAN. Beside an H, those must also match the metals that hold the electrons in our DFT code. If that leaves no O or no metal, the most changed one is added, which is that within 4 Å whose 1s level the defect moves most, up or down. In, Ga and Zn count as bonded to O within 2.65, 2.35 and 2.5 Å, and to H within 2.45, 2.2 and 2.25, and H to O within 1.3.", "film's_making": "The film is modelled by 8 cubic, periodic and stoichiometric cells of 180 atoms, with no surface and no hydrogen of their own. A learned potential cooled each from a melt, at 10 K/ps from 1,900 to 700 K, at no pressure. r²SCAN relaxed the cells to zero pressure, though a cube keeps a shear stress of about 1 GPa, and aged them: it put a vacancy (neutral, and +2) or a proton at each O, or a hydride beside each metal atom, relaxed, undid that and relaxed again, and kept any form that was over 0.04 eV lower with no O–O or metal–metal bond. A wider search can still find lower ones. A sputtered or ALD film isn't made so, and its structure may differ.", "known_errors": "Against PySCF's r²SCAN with all electrons in 11 small molecules, the gradients at In, Ga and Zn were on average 10 to 12% too small with the usual potentials, and 2 to 4% with semicore ones, which free the next s and p shells. With either they were about 4% too small at O, and 3% too large at H. In four cells of amorphous InGaZnO₄, semicore potentials raised In's by 10%, Ga's by 9% and Zn's by 4%. No value here is corrected for that. In five defects' cells with the usual potentials, a cutoff of 600 eV or four k-points moved an element's in r²SCAN by under 1% on average. No larger cell was tried, and no second code has repeated a film.", "lab_check": "Against seven measured couplings of Zn, Ga and O in crystalline oxides and hydroxides, r²SCAN's median miss was 20%, which misses our bar of 15%, LAK's 20% and HSE06's 18%. r²SCAN's were 20 to 26% too small at three Ga, 43% at the one Zn, and up to 17% too large at three O. With semicore potentials, which we tried afterwards, its median miss was 18%. We found none at In or H, or in a film.", "series": "Quadrupole couplings: single H atoms in oxygen vacancies in amorphous In–Ga oxide (In:Ga = 1:2)", "cell": {"name": "cell 2, site 166", "atoms_with_no_defect": "In24 Ga48 O108", "side_Å": 13.1, "film's_density_g/cm³": 5.82}, "charge": "+1", "hydrogen_is": "H on metal", "metals_about_the_vacant_site_in_the_perfect_film": "Ga4", "atoms_within_4_Å_of_the_defect_or_described_below,_by_their_numbers_in_this_cell,_xyz_in_Å": "the vacant site: 0.28 -0.16 -0.01; H 179: 0.00 0.00 0.00; Ga 51: 0.72 1.51 0.38; Ga 56: -0.96 0.35 -1.51; Ga 48: 0.22 -1.21 1.88; Ga 55: 1.27 -1.90 -1.02; O 95: -0.54 -1.48 -1.68; O 103: 1.31 0.32 2.05; O 140: -0.25 2.08 -1.19; O 113: 0.89 -2.46 0.72; O 74: 2.45 1.44 -0.24; O 88: -1.59 -1.04 1.97; O 82: -2.69 0.34 -0.82; O 168: -0.20 2.37 1.69; O 118: 1.79 -0.43 -2.60; Ga 43: -2.85 -0.05 1.02; O 107: 3.10 -1.41 -0.41; Ga 42: 3.52 0.15 0.54; O 108: -0.97 0.76 -3.38; Ga 31: 0.85 1.71 3.25; In 12: 3.11 1.18 -2.29; O 143: 0.98 -1.93 3.45", "nuclei": [{"nucleus": "²H of atom 179", "is": "an H on metal", "neighbours_(and_how_many_O_each_metal_has)": "Ga at 1.72 Å (4 O), Ga at 1.82 Å (4 O); nearest O at 2.31 and 2.41 Å", "C_Q_MHz": {"r²SCAN": -0.04, "LAK": -0.041, "HSE06": -0.041}, "η": {"r²SCAN": 0.61, "LAK": 0.61, "HSE06": 0.6}}, {"nucleus": "¹⁷O of atom 95", "is": "the most changed O within 4 Å", "neighbours_(and_how_many_O_each_metal_has)": "Ga at 1.83 Å (4 O), Ga at 1.89 Å (4 O), Ga at 1.97 Å (5 O)", "from_the_defect_Å": 2.29, "in_the_perfect_film": "Ga at 1.79 Å (4 O), Ga at 1.89 Å (5 O), Ga at 2.00 Å (6 O)", "moved_from_there_Å": 0.19, "in_the_perfect_film_in_r²SCAN": {"C_Q_MHz": 4.35, "η": 0.4}, "C_Q_MHz": {"r²SCAN": 5.45, "LAK": 5.14, "HSE06": 5.59}, "η": {"r²SCAN": 0.23, "LAK": 0.24, "HSE06": 0.24}}, {"nucleus": "⁷¹Ga of atom 51", "is": "the nearest metal to an H on metal", "neighbours": "O at 1.81, 1.84, 1.93 and 2.14 Å; H at 1.72 Å; nearest metal Ga at 2.78 Å", "from_the_defect_Å": 1.72, "in_the_perfect_film": "O at 1.81, 1.84, 1.88 and 1.89 Å; nearest metal Ga at 2.82 Å", "moved_from_there_Å": 0.17, "in_the_perfect_film_in_r²SCAN": {"C_Q_MHz": -22.6, "η": 0.56}, "C_Q_MHz": {"r²SCAN": -25.8, "LAK": -25.9, "HSE06": -26.9}, "η": {"r²SCAN": 0.51, "LAK": 0.49, "HSE06": 0.51}}], "other_atoms_within_4_Å": {"columns": "the atom (and its neighbours), its distance from the defect in Å, C_Q in MHz in the perfect film in r²SCAN, the same here in r²SCAN, LAK and HSE06, and η here in r²SCAN", "rows": ["Ga 56 (4 O and 1 H, was 5 O) 1.82 -11.0 -14.9 -14.9 -15.5 0.76", "Ga 48 (4 O, was 5 O) 2.16 9.1 18.2 18.4 18.6 0.32", "Ga 55 (5 O, was 6 O) 2.24 13.2 20.6 20.7 21.1 0.76", "O 103 (Ga3, was InGa2) 2.35 -3.16 -3.43 -3.30 -3.53 0.80", "O 140 (Ga3) 2.41 4.90 4.94 4.66 5.09 0.56", "O 113 (Ga3) 2.49 5.26 6.29 5.89 6.48 0.06", "O 74 (InGa2) 2.71 4.97 4.88 4.54 5.07 0.58", "O 88 (Ga3) 2.73 6.54 6.78 6.35 6.98 0.54", "O 82 (InGa2) 2.84 5.37 4.94 4.61 5.14 0.25", "O 168 (InGa2) 2.91 5.87 5.48 5.06 5.72 0.45", "O 118 (In2Ga2) 3.02 -1.50 -1.76 -1.71 -1.79 0.47", "Ga 43 (4 O) 3.03 9.6 9.6 9.6 9.8 0.36", "O 107 (InGa2) 3.11 5.07 5.48 5.21 5.64 0.20", "Ga 42 (4 O) 3.30 20.3 -20.1 -20.1 -20.9 0.51", "O 108 (Ga3) 3.60 6.08 6.09 5.79 6.24 0.28", "Ga 31 (5 O) 3.77 -14.2 -14.3 -14.3 -14.8 0.66", "In 12 (5 O) 3.88 -250 -245 -243 -257 0.38", "O 143 (InGa2) 3.94 4.86 5.12 4.80 5.31 0.40"]}, "run_times": ["r²SCAN ground state, with core levels and field gradients, in VASP, 2 runs (180 atoms): 758 to 780 s each on 16 vCPUs (AMD EPYC).", "LAK ground state, with core levels and field gradients, in VASP (180 atoms): 815 s on 16 vCPUs (AMD EPYC).", "HSE06 ground state, with core levels and field gradients, in VASP (180 atoms): 4,339 s on 16 vCPUs (AMD EPYC)."]}